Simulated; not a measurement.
{"formula": "InAlSb2", "space_group": "P-4m2", "property": "point defect", "of": {"defect": "In on Al's site"}, "method": {"name": "r²SCAN+rVV10 supercell at one k-point, searched from several starting structures in PBEsol, corrected for its size, and set against HSE06's band edges", "program": "VASP 6.6.1, with our DFT code for the band edges and the permittivity, and pydefect 0.10.1 for the correction", "known_error": "This sort of defect wasn't checked systematically, but donors' levels deeper than 0.1 eV were 0.4 eV from measured ones on average, and anion vacancies' 0.6 eV; formation energies were 0.5 eV off for Schottky and Frenkel pairs, nearly all in halides, and a like calculation of neutral oxygen vacancies was 0.8 eV off."}, "notes": ["Charges from +2 to −2 were calculated, in a supercell of 48 atoms whose images lie 11.8 Å apart. There, at one mean-value k-point, away from Γ, VASP relaxed 14 defect structures with PBEsol, and then, with r²SCAN+rVV10, the best at each charge that the defect held. A relaxation stops, often at its first step in the second functional, once it is predicted to gain under 4 meV more in the first or 8 meV in the second, and that gain is counted. One that runs out of steps may have up to 50 meV left. The size correction (after Kumagai and Oba) uses a static permittivity of 13.5 to 13.8 by axis.", "An electron that might trap itself beside it wasn't sought. Only the nearest neighbours are listed, so longer bonds may be left out.", "The remaining notes are on the crystal's structure and ground state.", "Without spin–orbit coupling, a narrow gap in r²SCAN+rVV10 of a compound of Sb, Te, Hg or Tl can be too wide as well as too narrow.", "With spin–orbit coupling a gap in r²SCAN+rVV10 is usually too narrow, so it needn't be nearer the real one than the gap without."], "values": {"host_band_gap_eV": 1.26, "stable_charges": [0], "transition_levels": [], "formation_energy_with_fermi_level_at_valence_band_top_eV": {"0": -0.03}, "formation_energy_with_fermi_level_in_mid_gap_eV": -0.03, "growth_for_these_energies": {"favours_the_defect": "most", "chemical_potentials_from_elements_at_0_K_eV": {"In": 0.0, "Al": -0.07}, "in_equilibrium_with": ["the phases into which the crystal would decompose, in its place", "solid AlSb from the Materials Project", "solid InSb from the Materials Project"]}}, "structure": {"cell": {"a": 4.476, "c": 6.34}, "sites": [["In", "1a", 0, 0, 0], ["Al", "1c", 0.5, 0.5, 0.5], ["Sb", "2g", 0, 0.5, 0.2669]], "relaxed_in": "r²SCAN+rVV10", "starting_structure": "a calculated one from the Materials Project"}, "ground_state": {"method": "r²SCAN+rVV10", "program": "our DFT code", "energy_above_hull_meV_per_atom": 8, "magnetic_order": "none"}, "notes_on_the_results": {"notes": ["Aligned by the mean electrostatic potential, HSE06's valence-band top lies 0.16 eV below r²SCAN+rVV10's, and its conduction-band bottom 0.10 eV above r²SCAN+rVV10's, whose gap is 0.99 eV with the supercell's settings. These values leave out spin–orbit coupling, which narrows the ground state's gap by 0.22 eV. Unless it is said below, a deep level stays put while those edges move, so its depth changes by that edge's shift.", "The defect is neutral at every Fermi level, with no level in the gap.", "At a charge of 0, it has 4 Sb at 2.81 Å, where Al had 4 Sb at 2.68 Å.", "These energies put the crystal 6 meV per atom above its competing phases of other formulas, which is within the functional's error, so it is taken as level with them, which narrows the chemical potentials' range or fixes them.", "When neutral it costs about nothing, so it mixes freely with the host.", "The remaining notes are on the crystal's structure and ground state.", "The crystal lies 8 meV per atom above another structure of this formula, one from Alexandria in space group I-42d."]}, "run_times": {"this_property": ["Our DFT code, r²SCAN single point, 2 runs (4 atoms): 3 s (294 k-points) and 6 s (72 k-points) on 4 vCPUs.", "Our DFT code, r²SCAN single point with band energies, 3 runs (4 atoms): from 4 s (245 k-points, bands at 4 k-points) to 13 s (72 k-points, bands at 66 k-points) on 4 vCPUs (Intel Xeon), summing to 27 s.", "Our DFT code, HSE06 single point with band energies (4 atoms, 108 k-points, bands at 2 k-points): 17 s on 16 vCPUs (AMD EPYC).", "Our DFT code, r²SCAN DFPT Γ-point phonons, permittivity and Born charges with their ground state (4 atoms, 245 k-points, further k-points of its own for the field's response): 78 s on 4 vCPUs (Intel Xeon Platinum 8488C).", "pydefect, finite-size charge corrections, 11 runs: 2 to 3 s each on 4 vCPUs, summing to 23 s.", "Its runs, timed or not, include those on the perfect crystal, and any on an element, but not those behind its hull of competing phases."]}}